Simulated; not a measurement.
{"guest": "Cl", "face": "Ru(0001)", "about": "Cl in place of Ru, from the face inwards. That bears on whether it gathers at the face of a growing film of Ru, or is buried in it. The face was cut from the crystal with a = 2.71, c = 4.28 Å.", "method": "Plane-wave PAW DFT in VASP 6.6.1, with its usual datasets at 450 eV. rev-vdW-DF2 made the structures, from the proposals of the learned potential PET-MAD. RPBE, BEEF-vdW and r²SCAN+rVV10 are single points on those, with all lengths scaled to each one's own lattice. The face is an ideal one, in a small cell with no other defect, and energies are electronic unless they say otherwise. The slab is Ru54, 10.6 Å thick with its lowest 18 atoms held, in a cell of 0.57 nm² by 24.2 Å. Its k-mesh is 3×3 for structures and 4×4 shifted for energies, which are extrapolated from a Gaussian smearing of 0.2 eV, and have a dipole correction. The slab's runs have no spin, and each state was tested for a magnet from one start in rev-vdW-DF2. Against rev-vdW-DF2's, lengths are +0.9% in RPBE, +0.8% in BEEF-vdW, -0.3% in r²SCAN+rVV10. The guest is counted from HCl less ½ H2, in the gas, and the atom that it replaces from solid Ru.", "search": "One Ru atom was replaced in each of 3 of its planes. At each site, PET-MAD relaxed 32 starts up to 1.5 Å off the site, and DFT the lowest one or two that stayed within 2.4 Å of it and left the other atoms on theirs. Any structure in which whole planes of the film had slid was set aside, even if lower, since these values are for the unfaulted film. The guest may be lower between the atoms, on top of the face, or where a neighbour has filled the site, none of which is sought here, and nor is any barrier.", "known_errors": ["Our check against measurements, mostly quoted ones, had only lone atoms in pure metals, with no halogen and only two on a lattice site. It added the interstitials' zero-point energies. For the deepest H's energy against the enthalpy of solution in the bulk, in 14 cases (H), rev-vdW-DF2 was off by a mean 0.11 eV (24% of their mean size), and by 21% in the changes between them, which met our mark. The first figure is 42% in RPBE, 52% in BEEF-vdW and 23% in r²SCAN+rVV10. For the face's state against the deepest, beside the enthalpy of segregation, in 15 cases (C, S, Si and H), rev-vdW-DF2 was off by a mean 0.29 eV (23% of their mean size), and by 56% in the changes between them, which missed our mark. The first figure is 25% in RPBE, 25% in BEEF-vdW and 30% in r²SCAN+rVV10. Those on a lattice site were off by 0.70 eV (50%) and 0.75 eV (79%), against measurements that we had marked beforehand as weak.", "In random samples, the differences between a case's states and tops moved by a mean 0.01 eV (1% of their mean size) and at most 0.10 eV, in 174 cases, with two more k-points each way in rev-vdW-DF2. Lone atoms' formation energies then moved by a mean 0.01 eV (1% of their mean size) and at most 0.14 eV, in 171 cases. The Bader charges' grid wasn't tested.", "Our DFT code, a second code with its own datasets, differed on the energies between states and tops by a mean 0.02 eV (1% of their mean size) and at most 0.14 eV, in 122 cases, and in r²SCAN+rVV10 by a mean 0.02 eV (1% of their mean size) and at most 0.15 eV, in 122 cases. It didn't repeat the formation energies.", "On lattice sites, a larger slab moved those differences in rev-vdW-DF2 by a mean 0.11 eV (13% of their mean size) and at most 0.53 eV, in 18 cases, and the formation energies by a mean 0.09 eV (5% of their mean size) and at most 0.59 eV, in 20 cases.", "Between the atoms, a larger slab moved those differences in rev-vdW-DF2 by a mean 0.08 eV (4% of their mean size) and at most 0.37 eV, in 9 cases, and the formation energies by a mean 0.05 eV (4% of their mean size) and at most 0.20 eV, in 9 cases.", "With three times the starts, on the same potential, 1 of 119 states and 1 of 15 tops were new or over 0.05 eV lower."], "sites": [{"site_under_the_outermost_atoms_Å": 0.0, "the_guest_lies": "beside or over the vacancy, rather than in it", "formation_energy_eV": {"rev-vdW-DF2": -0.24, "RPBE": 0.14, "BEEF-vdW": -0.17, "r²SCAN+rVV10": -0.31, "range": "0.45 eV, 209% of their mean size", "signs": "differ"}, "energy_over_that_at_4.2_Å_eV": {"rev-vdW-DF2": -4.5, "RPBE": -4.69, "BEEF-vdW": -4.62, "r²SCAN+rVV10": -4.84, "range": "0.34 eV, 7% of their mean size", "signs": "agree"}, "in_rev-vdW-DF2": {"move_off_the_site_Å": 2.22, "height_over_the_clean_face's_outermost_atoms_Å": 1.68, "nearest_neighbours_Å": {"Ru": [2.37, 2.37]}, "bader_charge_e": -0.44, "largest_move_of_a_film_atom_Å": 0.09, "it_and_its_neighbours_Å": "Cl 0.00 0.00 1.68; Ru 0.10 1.70 0.03; Ru 1.53 -0.76 0.03"}}, {"site_under_the_outermost_atoms_Å": 2.1, "the_guest_lies": "in the site", "formation_energy_eV": {"rev-vdW-DF2": 4.28, "RPBE": 4.85, "BEEF-vdW": 4.49, "r²SCAN+rVV10": 4.56, "range": "0.57 eV, 13% of their mean size", "signs": "agree"}, "energy_over_that_at_4.2_Å_eV": {"rev-vdW-DF2": 0.02, "RPBE": 0.02, "BEEF-vdW": 0.04, "r²SCAN+rVV10": 0.03, "range": "0.02 eV, of values near zero", "signs": "too near zero to tell"}, "in_rev-vdW-DF2": {"move_off_the_site_Å": 0.67, "height_over_the_clean_face's_outermost_atoms_Å": -1.39, "nearest_neighbours_Å": {"Ru": [2.26, 2.26, 2.26]}, "bader_charge_e": -0.39, "largest_move_of_a_film_atom_Å": 0.18, "it_and_its_neighbours_Å": "Cl 0.00 0.00 -1.39; Ru 0.00 1.71 0.10; Ru -1.48 -0.86 0.10; Ru 1.48 -0.86 0.10"}}, {"site_under_the_outermost_atoms_Å": 4.2, "the_guest_lies": "in the site", "formation_energy_eV": {"rev-vdW-DF2": 4.26, "RPBE": 4.83, "BEEF-vdW": 4.45, "r²SCAN+rVV10": 4.53, "range": "0.57 eV, 13% of their mean size", "signs": "agree"}, "in_rev-vdW-DF2": {"move_off_the_site_Å": 0.51, "height_over_the_clean_face's_outermost_atoms_Å": -4.7, "nearest_neighbours_Å": {"Ru": [2.34, 2.34, 2.34, 2.83, 2.83, 2.83, 2.84, 2.84, 2.84]}, "bader_charge_e": -0.44, "largest_move_of_a_film_atom_Å": 0.08, "it_and_its_neighbours_Å": "Cl 0.00 0.00 -4.70; Ru 1.42 0.81 -6.37; Ru -1.42 0.81 -6.37; Ru 0.00 -1.64 -6.37; Ru 1.39 2.40 -4.16; Ru -1.39 2.40 -4.16; Ru 2.78 -0.01 -4.16; Ru -2.78 -0.01 -4.16; Ru 1.39 -2.41 -4.16; Ru -1.39 -2.41 -4.16"}}], "run_times": ["rev-vdW-DF2 single points on a crystal at several volumes in VASP (2 atoms): 370 s on 16 vCPUs (AMD EPYC).", "RPBE single points on a crystal at several volumes in VASP (2 atoms): 45 s on 16 vCPUs (AMD EPYC).", "BEEF-vdW single points on a crystal at several volumes in VASP (2 atoms): 384 s on 16 vCPUs (AMD EPYC).", "r²SCAN+rVV10 single points on a crystal at several volumes in VASP (2 atoms): 132 s on 16 vCPUs (AMD EPYC).", "a search with the learned potential PET-MAD, 4 runs (54 atoms): 44 to 67 s each on 16 vCPUs (AMD EPYC).", "rev-vdW-DF2 relaxation of a slab in VASP, with the learned potential PET-MAD choosing the steps, 8 runs (54 atoms): 924 to 1,107 s each on 16 vCPUs (AMD EPYC).", "rev-vdW-DF2 single point on a slab in VASP, with Bader's charges by critic2, 7 runs (54 atoms): 632 to 847 s each on 16 vCPUs (AMD EPYC).", "RPBE, BEEF-vdW and r²SCAN+rVV10 single points on a slab in VASP, 4 runs (54 atoms): 3,185 to 4,644 s each on 16 vCPUs (AMD EPYC, Intel Xeon).", "rev-vdW-DF2 test for spin in VASP, 4 runs (54 atoms): 1,951 to 2,623 s each on 16 vCPUs (AMD EPYC).", "rev-vdW-DF2 relaxation of a molecule, and its single points in four functionals, in VASP, 2 runs (2 atoms): 132 to 182 s each on 16 vCPUs (AMD EPYC)."]}